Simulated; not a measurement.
{"formula": "TiC", "space_group": "Fm-3m", "property": "dilute substitutional solute", "of": {"solute": "Zn"}, "method": {"name": "r²SCAN supercell, relaxed in a fixed cell and corrected for its strain", "program": "dft", "known_error": "In pure non-magnetic metals, plain r²SCAN missed 22 measured heats of solution by 0.13 eV on average and up to 0.5, 32 changes of volume by 0.6 Å³ and up to 3.8, with transition metals' the worst, and 18 bindings with a vacancy by 0.07 eV and up to 0.2, and all three heats at saturation were 0.3 to 0.7 eV too high; no compound was checked."}, "notes": ["One atom of Zn took the place of one of C or Ti in a supercell of 72 atoms that repeats every 9.7 Å, and the atoms were relaxed in the fixed cell. Each of two unlike sites was calculated.", "No site between the atoms was calculated. Each relaxation kept its starting symmetry, so a lower form with less would have been missed. Zero-point motion and the entropy of vibrations are left out."], "caution": "Some of these results are doubtful; see the notes after them.", "values": {"replaces": "C", "heat_of_solution_from_its_element_eV": 2.63, "chemical_potential_of_the_replaced_atom_for_that_heat_from_its_element_eV": -0.93, "heat_of_solution_at_saturation_eV": 2.64, "change_of_volume_Å3_per_solute_atom": 10.9, "strongest_binding_with_a_neighbouring_vacancy_eV": -0.12, "that_vacancy_is_of": "C"}, "structure": {"cell": {"a": 4.328}, "sites": [["Ti", "4a", 0, 0, 0], ["C", "4b", 0.5, 0.5, 0.5]], "relaxed_in": "r²SCAN", "starting_structure": "a measured one from the Crystallography Open Database"}, "ground_state": {"method": "r²SCAN", "program": "dft", "energy_above_hull_meV_per_atom": 0, "magnetic_order": "none"}, "notes_on_the_results": {"notes": ["Its heat of solution on C is 2.63 eV, counted from hcp Zn (space group P6_3/mmc). That is for the growth of the host that favours the solute most, with a chemical potential, counted from the element at 0 K, of −0.93 eV for C, in equilibrium with solid Ti₆C₅ from Alexandria. It would be 4.48 eV on Ti, in the growth that favours each. So those differences aren't site preferences. In a growth in which the host is poorest in C, the Zn prefers the site of C to that of Ti by 2.78 eV. In a growth in which the host is poorest in Ti, the Zn prefers the site of C to that of Ti by 0.91 eV. At saturation the heat on C is 2.64 eV, with chemical potentials, counted from the elements at 0 K, of −0.01 eV for Zn and −0.93 eV for C, in equilibrium with solid Ti₆C₅ from Alexandria and solid TiZn₁₆ from the Materials Project. That heat depends on how stable solid Ti₆C₅ really is, for which only a predicted structure was used. The higher that is, the less dissolves.", "Relaxing moves the nearest atoms: 6 Ti by 0.22 Å outwards on average. By the cell's stress and the host's bulk modulus, each atom of Zn would swell the crystal by 10.9 Å³, or 107% of a mean atom's volume. For the fixed cell's strain, 0.09 eV has been taken off its energy there. For so large a misfit, larger cells changed the heats by up to 0.2 eV in our tests. No moment was put on the solute.", "Its binding energy with a vacancy of C at 3.06 Å is −0.12 eV, so they repel. There the Zn, which is on C, moves 0.08 Å towards the empty site. That is counted from the solute and the vacancy in cells of their own, with every cell corrected for its strain. A lone vacancy takes −0.22 eV on C and 8.36 eV on Ti, in the growth for which the heat of solution is given.", "With a vacancy of Ti at 2.16 Å, the Zn moves over half way into the empty site, and the cell lies 7.27 eV under the two apart. That can part into other defects than those two, so it isn't counted as a binding, though it may be bound."]}, "run_times": {"this_property": ["Choice of a supercell: 4 s on 16 vCPUs (Intel Xeon).", "r²SCAN single point, 3 runs (2 atoms, 7,776 k-points): 40 to 48 s each on 4 vCPUs, summing to 2.3 min.", "r²SCAN single point, 12 runs: from 24 s (72 atoms, 3×3×3 k-mesh, spin-polarised) to 4.6 min (71 atoms, 6×6×6 k-mesh) on 16 vCPUs (AMD EPYC), summing to 20 min.", "r²SCAN relaxation in a fixed cell, 12 runs (3×3×3 k-mesh): from 17 s (72 atoms, 4 steps) to 3.1 min (71 atoms, 14 steps) on 16 vCPUs (AMD EPYC), summing to 9.6 min.", "Together these used 8.0 vCPU-hours.", "Its runs, timed or not, include those on the perfect crystal, but not any shared ones behind its elements' energies and its competing phases."]}}